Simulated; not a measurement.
{"formula": "Nb2CrCo3", "space_group": "R-3m", "property": "electric field gradients and quadrupole couplings", "method": {"name": "r²SCAN", "program": "dft", "known_error": "In our tests on 74 crystals, none a known magnet or with a U, 83 quadrupole couplings lay typically 10% from the measured ones, but small ones can be far off, and in four salts with nearly degenerate d orbitals Fe's Mössbauer splittings were mostly 1.6 to 3 times too large."}, "notes": ["The gradients are for atoms at rest. Vzz is the tensor's principal value of largest size. A coupling is the size of eQVzz/h, for the isotope's tabulated quadrupole moment Q (Stone, IAEA, INDC(NDS)-0833, 2021).", "The remaining notes are on the crystal's structure and ground state.", "r²SCAN puts the magnetic metals Cr, Fe and Co too low in energy beside many of their compounds, so one that has been made can seem unstable, most of all where that element is among its competing phases.", "r²SCAN can give a metal moments that are too large, or that the real one lacks, and can choose the wrong order."], "caution": "Some of these results are doubtful; see the notes after them.", "values": {"sites": {"Nb": {"Vzz_1e21_V_per_m2": -1.56, "asymmetry": 0.06, "isotope": "93Nb", "quadrupole_coupling_size_MHz": 12.1, "highest_NQR_line_MHz": 2.02}, "Cr": {"Vzz_1e21_V_per_m2": -1.72, "asymmetry": 0.62, "isotope": "53Cr", "quadrupole_coupling_size_MHz": 6.23, "highest_NQR_line_MHz": 3.31}, "Co": {"Vzz_1e21_V_per_m2": -3.52, "asymmetry": 0.61, "isotope": "59Co", "quadrupole_coupling_size_MHz": 35.7, "highest_NQR_line_MHz": 7.35}}}, "structure": {"cell": {"a": 4.841, "c": 11.67}, "sites": [["Nb", "6c", 0, 0, 0.3733], ["Cr", "3a", 0, 0, 0], ["Co", "9d", 0.5, 0, 0.5]], "relaxed_in": "r²SCAN", "starting_structure": "a calculated one from the Alexandria database"}, "ground_state": {"method": "r²SCAN", "program": "dft", "energy_above_hull_meV_per_atom": 83, "magnetic_order": "antiferromagnetic", "kind_of_order_is_decided_in_this_method": false}, "notes_on_the_results": {"notes": ["Among the atoms of Nb, Vzz lies along 2 different directions.", "By Löwdin's projections, Nb's d orbitals hold 4.42 electrons, and dxy + dx²−y² − (dxz + dyz)/2 − dz² is −0.01, with z along the axis of Vzz. These counts move charge from anions to cations, so they compare only between sites with like neighbours, and to about 0.03 electron. A positive imbalance makes Vzz more positive, but uneven p orbitals, which aren't counted, often outweigh it.", "At Cr and Co, a coarser mesh of k-points may change the gradient by up to a quarter, or by 0.04 × 10²¹ V/m² where it is small.", "The gradients are those of the magnetic state, whose order, uneven filling of the orbitals or slight distortion can give a site a gradient or an asymmetry that the structure's symmetry forbids. Where it makes a site's atoms differ, the largest is given. Vzz runs from −1.56 to +1.23 at Nb and from −3.52 to −1.27 at Co. An NQR line leaves out the hyperfine field of that order, which would split it.", "The remaining notes are on the crystal's structure and ground state.", "The magnetic order is undecided, since the lowest states are too close to rank with confidence.", "In its magnetic order, a distortion strains the crystal by up to 1.8% and shifts atoms by up to 0.04 Å, which is averaged out in the structure that is given."]}, "run_times": {"this_property": ["r²SCAN single point with electric field gradients, 2 runs (12 atoms, spin-polarised): 72 s (576 k-points) and 2.0 min (1,183 k-points) on 16 vCPUs (AMD EPYC).", "r²SCAN single point (12 atoms, 500 k-points, spin-polarised): 70 s on 16 vCPUs (AMD EPYC).", "Together these used 70 vCPU-minutes."]}}